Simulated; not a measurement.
{"formula": "MoSeS", "space_group": "R3m", "property": "second-order optical susceptibility", "method": {"name": "r²SCAN perturbation theory to third order, for the electrons at low frequency with the ions held, on the structure from r²SCAN+rVV10", "program": "The DFT code, with our own scripts for the figures over directions", "known_error": "In our tests on CdTe, ZnGeP₂, GaAs and ZnO, whose gaps in r²SCAN are under 1.5 eV, the largest entries were 1.2, 1.2, 1.35 and 3.2 times those measured with infrared light (ZnO's by Zu et al., arXiv:2304.14532), and a smaller entry was far rougher."}, "notes": ["The response has local fields but no excitons, and keeps r²SCAN's own gap, which is about 1.1 eV on its k-mesh, though a mesh can miss the band edges.", "d is half of χ⁽²⁾, in Voigt's notation with x along a and z along c. Symmetry, and Kleinman's at low frequency, gives the entries that aren't listed, and all change sign in the inverted crystal.", "A powder's d is Kurtz and Perry's root mean square over orientations, which ignores phase matching. The largest d is a size, without its sign."], "caution": "The crystal's structure or ground state is in some doubt; see the notes after the results.", "values": {"powder_d_pm_per_V": 31.5, "largest_d_with_pump_and_harmonic_polarised_alike_pm_per_V": 68.0, "light_polarised_for_that_d": "along c", "d_pm_per_V": {"d33": -68.0, "d31": -6.72, "d22": -0.11}, "refractive_indices_for_light_polarised": {"across c": 3.949, "along c": 2.547}, "miller_ratio_pm_per_V": 0.02}, "structure": {"cell": {"a": 3.241, "c": 19.07}, "sites": [["Mo", "3a", 0, 0, 0], ["Se", "3a", 0, 0, 0.2447], ["S", "3a", 0, 0, 0.4131]], "relaxed_in": "r²SCAN+rVV10", "starting_structure": "a calculated one from the Open Quantum Materials Database"}, "ground_state": {"method": "r²SCAN+rVV10", "program": "dft", "energy_above_hull_meV_per_atom": 7, "magnetic_order": "none"}, "notes_on_the_results": {"notes": ["Miller's ratio is the powder's d over the cube of the mean linear susceptibility. The run bounds its own numerical error at 0.12 pm/V in an entry of d.", "The remaining notes are on the crystal's structure and ground state.", "At its size, the gap in r²SCAN+rVV10 is typically 20 to 40% too narrow, by our tests, and can be under half the real one."]}, "run_times": {"this_property": ["r²SCAN DFPT Raman tensors and χ⁽²⁾ with their ground state (3 atoms, 7×7×7 k-mesh, 10×10×10 k-mesh for the density and further k-points of its own for the field's response): 32 s on 16 vCPUs (AMD EPYC)."]}}